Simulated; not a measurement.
{"formula": "K2CeNpN4", "space_group": "P2/m", "property": "relaxed structure and formation energy", "method": {"name": "r²SCAN", "program": "dft", "known_error": "On compounds of Pa to Cm in our tests, with or without rVV10, it missed over 50 measured formation enthalpies by 0.07 to 0.08 eV per atom and 147 volumes by 2.2% on average. Its competing phases and elements may have used any of our builds."}, "notes": ["A learned potential took the relaxation's first steps, and DFT finished it. No distortion of lower symmetry was looked for, except any that an order of spins or orbitals brings, so the crystal may be unstable against one.", "The values with spin–orbit coupling rest on a further run, with no atom moved and the spins started along c. All the others leave it out. With Pa to Cm we haven't tested the coupling's effect on the formation energy against measurement, and it can differ much between functionals and between programs.", "In our tests the cohesive energies of Th to Cm missed by up to 1 eV per atom.", "A label such as K1 counts that element's sites, in the structure's order.", "The formation energy is relative to bcc K, fcc Ce, α-Np and N₂ molecules.", "Our list of phases has no other structure of this formula, so none was compared.", "A partly filled 5f shell has several states in r²SCAN, and a calculation can end in one that is up to 0.1 eV per atom above the lowest, with another gap and another ranking of the magnetic orders.", "The moments on neptunium are the spins alone, without the orbital moment, which opposes the spin and is usually as large or larger. The real moments on neptunium, and their order, may be quite different, or they may vanish.", "Neptunium has no stable isotope, so this crystal is radioactive.", "With spin–orbit coupling a gap in r²SCAN is usually too narrow, so it needn't be nearer the real one than the gap without.", "r²SCAN can choose the wrong magnetic order, or give one to a crystal that really has none."], "values": {"formation_energy_eV_per_atom": -1.078, "energy_above_hull_meV_per_atom": 0, "cohesive_energy_eV_per_atom": 4.73, "band_gap_eV": 1.14, "gap_is_direct": true, "least_direct_gap_eV": 1.14, "density_g_per_cm3": 6.14, "volume_Å3_per_atom": 17.29, "magnetic_order": "antiferromagnetic", "kind_of_order_is_decided_in_this_method": true, "net_moment_μB_per_formula_unit": 0.0, "formation_energy_with_spin_orbit_eV_per_atom": -1.107, "band_gap_with_spin_orbit_eV": 0.81, "dimensions_of_bonding": 3, "is_polar": false, "nearest_neighbours_Å": {"Np–N": 2.06, "Ce–N": 2.33, "K–N": 2.87}, "neighbours": {"K1": "6 N (4 at 3.00 and 2 at 3.09 Å) [KN₆ octahedron, angles 74 to 106°]", "K2": "6 N (2 at 2.87 and 4 at 2.92 Å)", "Ce": "6 N (2 at 2.33 and 4 at 2.41 Å), 4 Np at 3.53 Å and 2 Ce at 3.59 Å", "Np": "6 N (2 at 2.06 and 4 at 2.28 Å), 4 Ce at 3.53 Å and 2 Np at 3.59 Å [NpN₆ octahedron, uneven bonds, angles 76 to 104°]", "N1": "1 Np at 2.06 Å, 2 Ce at 2.41 Å and 3 K (2 at 2.92 and 1 at 3.09 Å)", "N2": "2 Np at 2.28 Å, 1 Ce at 2.33 Å and 3 K (1 at 2.87 and 2 at 3.00 Å)"}, "shortest_distances_of_other_pairs_Å": {"K–K": 3.53, "K–Ce": 3.77, "K–Np": 3.77}, "lowest_mixture_of_other_formulas": [{"formula": "KNpN2", "space_group": "C2/m", "share_of_atoms": 0.5, "formation_energy_eV_per_atom": -1.132, "structure_is_from": "Alexandria"}, {"formula": "KCe2N3", "space_group": "P6_3/mmc", "share_of_atoms": 0.375, "formation_energy_eV_per_atom": -1.281, "structure_is_by_analogy": true}, {"formula": "KN2", "space_group": "C2/m", "share_of_atoms": 0.094, "formation_energy_eV_per_atom": -0.21, "structure_is_from": "Alexandria"}, {"formula": "K", "share_of_atoms": 0.031}], "energy_above_that_mixture_meV_per_atom": -12}, "structure": {"cell": {"a": 6.075, "b": 3.593, "c": 6.635, "beta": 107.26}, "sites": [["K", "1a", 0, 0, 0], ["K", "1e", 0.5, 0.5, 0], ["Ce", "1f", 0, 0.5, 0.5], ["Np", "1g", 0.5, 0, 0.5], ["N", "2m", 0.2562, 0, 0.6605], ["N", "2n", 0.2907, 0.5, 0.3359]], "relaxed_in": "r²SCAN", "before_relaxation": {"source": "a calculated one from the Alexandria database", "space_group": "P2/m", "cell": {"a": 6.127, "b": 3.591, "c": 6.693, "beta": 107.65}, "sites": [["K", "1a", 0, 0, 0], ["K", "1e", 0.5, 0.5, 0], ["Ce", "1f", 0, 0.5, 0.5], ["Np", "1g", 0.5, 0, 0.5], ["N", "2m", 0.2521, 0, 0.6589], ["N", "2n", 0.2934, 0.5, 0.3378]]}}, "notes_on_the_results": {"notes": ["The hull is built from a list of measured and predicted phases of these elements, in the same method. Most of those were relaxed by a learned potential and then loosely by DFT, which in a few left the potential's cell as it was. Where a further search of such a phase's structure and magnetic order ended lower and lowers the hull, that result counts.", "Through its 6 N, Ce shares edges with 2 Ce and 4 Np. Through its 6 N, Np shares edges with 4 Ce and 2 Np. That count leaves out K.", "The relaxed crystal is itself among the listed phases, one from Alexandria.", "Its gap is called direct or indirect in the zone of the magnetic cell, which is twice as large as the crystal's primitive cell and folds its bands. r²SCAN puts the filled 5f levels of neptunium too high and the empty ones too low, so the real gap may be much wider than r²SCAN's."]}, "run_times": {"relaxation_and_ground_state": ["The learned potential PET-OMat, first guess at the structure, which DFT may not use (8 atoms): 8 s on 4 vCPUs (Intel Xeon).", "r²SCAN single point, 4 runs (8 atoms): from 11 s (140 k-points, light settings) to 30 s (140 k-points, spin-polarised, light settings) on 4 vCPUs (AMD EPYC), summing to 92 s.", "r²SCAN single point, 21 runs (spin-polarised): from 11 s (16 atoms, 64 k-points, light settings) to 82 s (32 atoms, 32 k-points, light settings) on 16 vCPUs, summing to 10 min.", "r²SCAN relaxation (8 atoms, 140 k-points, spin-polarised, 8 steps): 63 s on 16 vCPUs (AMD EPYC).", "r²SCAN single point with band energies, 2 runs (16 atoms, 147 k-points, spin-polarised): 31 s (bands at 86 k-points) and 52 s (bands at 5 k-points) on 16 vCPUs.", "r²SCAN single point with band energies (16 atoms, 24 k-points, bands at 9 k-points, spin-polarised): 35 s on 4 vCPUs (AMD EPYC).", "r²SCAN+SOC single point with band energies, 2 runs (16 atoms, 24 k-points): 80 s (bands at 9 k-points) and 5.1 min (with a search for the band edges over many further k-points) on 16 vCPUs (AMD EPYC).", "Together these used 5.3 vCPU-hours."]}}